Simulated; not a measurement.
{"what": "The least recoil energy that knocks HF off a surface, as in sputtering and in the ion step of plasma atomic layer etching", "surface": "β-Si₃N₄(0001) with 6.0 NH₂ and 6.0 NH per nm², then modified (added HF: 2 in the cell, or 1.3 per nm²)", "kick": "It's given to the group HF, led by its F, along the outward normal. All its atoms get the same velocity, whereas a real collision usually hits one. Of a recoil of the F alone, only 95% would be the motion of the group as a whole, so its threshold could be quite different.", "series": "Other records change the material, its ending, the modifier, its coverage, the kicked atoms or the angle.", "method": "Born–Oppenheimer molecular dynamics in plane-wave PAW DFT, with r²SCAN in VASP, a cutoff of 400 eV and no dipole correction. It has Γ alone, Gaussian smearing of 0.08 eV, whose free energy it follows, and the PAW files F, H, N and Si.", "search": "The kicked atoms are given one common velocity, and the rest start still, at 0 K. Velocity Verlet moves them on VASP's forces, with no thermostat and a time step that keeps each move under about 0.1 Å. As bonds stretch, the electrons are solved again from spin-polarised starts, and a lower state is taken. A trial near the threshold then goes back to about where that state became the lower. The energy that it still gains is added to the outward motion of the kicked atoms and their ligands. A trial ends once the leading atom has turned back, or has come clear, with whatever it carries, by 2.5 Å more than the covalent radii's sum and at least 4 Å, or by 0.8 Å less once it's over the whole slab and pulled by under 0.2 eV/Å. One that does neither in 1.6 ps or 700 steps, or that nears the slab's next image, counts as not leaving. One that is clear counts as leaving if it has energy to spare. That is its kinetic energy along the normal, less the binding that remains and the numerical drift of the total energy, of which a hot molecule, or one with atoms that weren't kicked, is charged only its rise's share. The binding comes from the slab and the fragment calculated apart, each neutral and as it stands. Kicks are tried until one that takes it off and one that doesn't lie within 6%. That assumes that a stronger kick never does less, which can fail where the atom runs into others or can take them with it. Where that seemed likely, a weaker kick was tried too.", "limits": "This is one site and one direction, and counts only the first flight. What leaves is taken to be neutral, and the electrons stay in their lowest state that was found. Their total spin is free to change, which a real flight may be too quick for, and would then cost more. There are no vibrations, which would spread the threshold, and no spin–orbit coupling, which would lower it for a heavy open-shell atom. It isn't the ion energy at which sputtering begins, since an ion passes on only part of its energy, and that has to be turned outwards.", "check_against_measurements": "Three thresholds in r²SCAN were checked against electron-beam damage. A threshold's largest part is the energy to free an atom, which was checked by 24 elements' cohesive energies, without zero-point or spin–orbit terms. In r²SCAN those are a mean of 0.36 eV (6%) off, and the differences between elements 0.51 eV (25%), of which 94% have the right sign. The three thresholds meet the marks that were set beforehand, and those differences miss theirs, of 20%. Neither check has a surface of this sort, so it's unchecked.", "slab": "F₂H₄₇N₆₉Si₄₅, over 150 Å². The slab was cut from the bulk crystal, with five atomic planes. Its lowest layers are held at the bulk's places, and their cut bonds are capped with H. Its top was annealed with the learned potential PET-MAD-S 1.6, and r²SCAN+rVV10 then chose among several forms. Of the surface before its modification: The crystal's own narrow channels run straight through the slab, to its held back. The modified layer is the lowest, in r²SCAN+rVV10 in our DFT code, of those that learned potentials proposed after 3,743 trial structures. A plasma leaves a layer that is less ordered, and often thicker. Its lattice is r²SCAN+rVV10's, from our DFT code. Its free atoms were relaxed in r²SCAN in VASP, to a largest force of 0.03 eV/Å.", "threshold_in_r²SCAN": {"eV": 1.48, "between_eV": [1.444, 1.511], "found": "as the middle of those two kicks, to within 2.3%", "the_F_leaves_just_above_it_as": "HF", "ratio_to_the_frozen_removal_energy": 0.98}, "the_kicked_atoms": {"about": "In r²SCAN, before the kick. Bonds are judged by distance, up to 1.25 times the covalent radii's sum, but none is counted between a compound's cations, and only one for an H on a non-metal. Bader's charges scatter by about 0.1 e between like atoms.", "kicked_mass_Da": 20.0, "depth_of_the_F_under_the_highest_atom_Å": 0.94, "bonds_to_the_rest_Å": "none", "bonds_within_the_group_Å": {"F–H": [1.07]}, "nearest_contact": "H–N, at 1.40 Å. With no bond by that rule, it may still be held by its charge or by hydrogen bonds.", "Bader_charges_e": {"the_kicked_F": -0.81, "the_whole_group": -0.14}, "the_slab's_gap_on_these_k_points_eV": 4.2}, "frozen_removal_energy": {"about": "The energy to take the kicked atoms far away with every atom frozen, theirs and the slab's, as single points on the r²SCAN structure. The slab and the free atoms are each neutral, and each the lowest that a few starting spins led to. The other methods start from r²SCAN's electronic states, and only rVV10 has long-range dispersion. Nothing relaxes, so it's more than a desorption energy.", "eV": {"r²SCAN": 1.5, "r²SCAN+rVV10": 1.58, "PBEsol": 1.54, "RPBE": 1.15, "HSE06": 1.42}, "the_methods": "agree that it costs energy", "spread_eV": 0.43, "spread_%_of_r²SCAN's": 28.7, "moments_in_r²SCAN_μB": {"free HF": 0, "the slab that is left": 0.0}}, "trials_in_r²SCAN": [{"kick_eV": 1.227, "after_fs": 418, "steps_calculated": 279, "highest_rise_of_the_group's_centre_Å": 4.55, "drift_of_the_total_energy_%_of_the_kick": 22.4}, {"kick_eV": 1.444, "after_fs": 337, "steps_calculated": 313, "highest_rise_of_the_group's_centre_Å": 5.22, "kinetic_energy_along_the_normal_eV": 0.13, "binding_that_remains_eV": 0.0, "drift_of_the_total_energy_%_of_the_kick": 71.5}, {"kick_eV": 1.511, "after_fs": 167, "steps_calculated": 118, "highest_rise_of_the_group's_centre_Å": 4.03, "binding_that_remains_eV": 0.09, "spare_eV": 0.15, "drift_of_the_total_energy_%_of_the_kick": 16.2}, {"kick_eV": 1.582, "after_fs": 135, "steps_calculated": 93, "highest_rise_of_the_group's_centre_Å": 3.61, "binding_that_remains_eV": 0.06, "spare_eV": 0.23, "drift_of_the_total_energy_%_of_the_kick": 9.5}, {"kick_eV": 1.734, "after_fs": 118, "steps_calculated": 81, "highest_rise_of_the_group's_centre_Å": 3.52, "binding_that_remains_eV": 0.05, "drift_of_the_total_energy_%_of_the_kick": 6.7}, {"kick_eV": 2.083, "after_fs": 92, "steps_calculated": 64, "highest_rise_of_the_group's_centre_Å": 3.3, "binding_that_remains_eV": 0.06, "spare_eV": 0.82, "drift_of_the_total_energy_%_of_the_kick": 5.0}, {"kick_eV": 2.406, "after_fs": 82, "steps_calculated": 57, "highest_rise_of_the_group's_centre_Å": 3.28, "kinetic_energy_along_the_normal_eV": 1.31, "binding_that_remains_eV": 0.07, "spare_eV": 1.13, "drift_of_the_total_energy_%_of_the_kick": 4.6}], "the_slowest_flight_that_left": {"about": "In r²SCAN, after the kick of 1.511 eV. The rise, the kinetic energy and the pull are along the normal, for the centre of mass of the kicked atoms with any ligands that hung on them, less any that have broken away. Their moment is that within the PAW spheres, which hold only part of it.", "columns": ["fs", "rise_Å", "kinetic_energy_eV", "the_cell's_potential_energy_eV", "pull_back_eV_per_Å", "moment_μB"], "rows": [[14.8, 0.55, 1.27, 0.2, 0.63, 0.0], [29.8, 1.04, 1.0, 0.43, 0.48, 0.0], [46.3, 1.52, 0.76, 0.46, 0.0], [65.78, 2.01, 0.58, 0.81, 0.28, 0.0], [88.13, 2.51, 0.46, 0.91, 0.15, 0.0], [113.03, 3.02, 0.4, 0.94, 0.1, 0.0], [139.16, 3.52, 0.36, 0.95, 0.09, 0.0], [165.68, 4.0, 0.9, 0.07, 0.0]], "hardest_pull_eV_per_Å": 0.63, "at_a_rise_of_Å": 0.55, "as_HF_comes_clear": {"angle_from_the_normal_deg": 33, "kinetic_energy_of_its_sideways_motion_eV": 0.14, "kinetic_energy_of_its_rotation_and_vibration_eV": 0.02, "kinetic_energy_of_the_slab_eV": 0.2, "largest_move_of_an_atom_of_the_slab_Å": 1.49}}, "tests_of_the_method": {"The frozen removal energy in r²SCAN on a shifted 2×2 mesh": {"eV": 1.5, "difference_eV": 0.0, "difference_%": -0.1}}, "structure": {"about": "In Å, with atoms counted from 0.", "cell": [[13.158, 0.0, 0.0], [-6.579, 11.395, 0.0], [0.0, 0.0, 24.9]], "symbols": ["Si", "Si", "Si", "Si", "Si", "Si", "Si", "Si", "Si", "N", "N", "N", "N", "N", "N", "N", "N", "N", "N", "N", "N", "Si", "Si", "Si", "Si", "Si", "Si", "Si", "Si", "Si", "N", "N", "N", "N", "N", "N", "N", "N", "N", "N", "N", "N", "H", "H", "H", "H", "H", "H", "H", "H", "H", "H", "H", "H", "H", "H", "H", "H", "H", "H", "Si", "Si", "Si", "Si", "Si", "Si", "Si", "Si", "Si", "N", "N", "N", "N", "N", "N", "N", "N", "N", "N", "N", "N", "Si", "Si", "Si", "Si", "Si", "Si", "Si", "Si", "Si", "N", "N", "N", "N", "N", "N", "N", "N", "N", "N", "N", "N", "Si", "Si", "Si", "Si", "Si", "Si", "Si", "Si", "Si", "N", "N", "N", "N", "N", "N", "N", "N", "N", "N", "N", "N", "H", "H", "H", "H", "N", "N", "N", "H", "N", "N", "N", "H", "H", "N", "N", "N", "H", "H", "F", "H", "H", "H", "H", "H", "H", "H", "H", "H", "H", "H", "H", "H", "H", "H", "H", "H", "H", "H", "H", "F"], "positions": [[1.52, 2.207, 3.197], [1.52, 9.804, 3.197], [8.099, 6.006, 3.197], [3.908, 4.011, 3.197], [10.487, 0.212, 3.197], [-2.672, 7.809, 3.197], [1.152, 5.177, 3.197], [7.731, 1.378, 3.197], [7.731, 8.975, 3.197], [2.193, 3.798, 3.197], [8.772, 0.0, 3.197], [-4.386, 7.597, 3.197], [-0.203, 9.989, 3.197], [6.376, 6.19, 3.197], [-0.203, 2.392, 3.197], [4.609, 2.426, 3.197], [4.609, 10.023, 3.197], [-1.97, 6.225, 3.197], [-4.406, 10.375, 3.197], [2.173, 6.577, 3.197], [8.752, 2.779, 3.197], [5.059, 1.591, 4.649], [5.059, 9.188, 4.649], [-1.52, 5.39, 4.649], [-3.908, 11.183, 4.649], [2.672, 7.384, 4.649], [9.251, 3.586, 4.649], [-1.152, 10.017, 4.649], [5.427, 6.218, 4.649], [-1.152, 2.42, 4.649], [4.386, 0.0, 4.649], [4.386, 7.597, 4.649], [-2.193, 3.798, 4.649], [0.203, 5.205, 4.649], [6.782, 1.406, 4.649], [6.782, 9.003, 4.649], [1.97, 1.372, 4.649], [1.97, 8.969, 4.649], [8.549, 5.171, 4.649], [4.406, 4.818, 4.649], [10.985, 1.02, 4.649], [-2.173, 8.617, 4.649], [4.546, 1.866, 2.36], [4.546, 9.463, 2.36], [-2.033, 5.664, 2.36], [-3.89, 10.602, 2.359], [2.69, 6.803, 2.359], [9.268, 3.005, 2.359], [-0.657, 10.323, 2.36], [5.922, 6.525, 2.36], [-0.657, 2.727, 2.36], [1.971, 1.461, 2.0], [1.971, 9.058, 2.0], [8.55, 5.26, 2.0], [4.328, 4.775, 2.0], [10.907, 0.976, 2.0], [-2.251, 8.573, 2.0], [0.28, 5.159, 2.0], [6.859, 1.361, 2.0], [6.859, 8.958, 2.0], [1.505, 2.211, 6.104], [1.503, 9.804, 6.103], [8.09, 6.015, 6.088], [3.913, 3.997, 6.102], [10.493, 0.199, 6.105], [-2.661, 7.799, 6.108], [1.159, 5.19, 6.103], [7.738, 1.388, 6.103], [7.739, 8.991, 6.099], [2.193, 3.801, 6.121], [8.772, -0.002, 6.123], [-4.386, 7.604, 6.119], [-0.223, 9.98, 6.098], [6.361, 6.187, 6.101], [-0.221, 2.388, 6.097], [4.623, 2.414, 6.095], [4.62, 10.007, 6.097], [-1.96, 6.212, 6.097], [-4.404, 10.396, 6.097], [2.18, 6.594, 6.097], [8.756, 2.795, 6.096], [5.082, 1.586, 7.557], [5.071, 9.182, 7.561], [-1.503, 5.382, 7.558], [-3.909, 11.213, 7.552], [2.665, 7.401, 7.56], [9.247, 3.6, 7.558], [-1.168, 9.998, 7.565], [5.414, 6.196, 7.562], [-1.164, 2.402, 7.562], [4.388, 0.001, 7.651], [4.39, 7.59, 7.666], [-2.192, 3.795, 7.655], [0.217, 5.214, 7.558], [6.799, 1.41, 7.556], [6.793, 9.008, 7.556], [1.959, 1.389, 7.559], [1.957, 8.977, 7.558], [8.557, 5.191, 7.534], [4.404, 4.799, 7.56], [10.989, 0.997, 7.56], [-2.175, 8.595, 7.567], [1.538, 2.2, 9.038], [1.535, 9.811, 9.021], [8.131, 6.034, 8.963], [3.892, 4.017, 9.021], [10.476, 0.234, 9.032], [-2.673, 7.831, 9.058], [1.141, 5.161, 9.025], [7.722, 1.371, 9.026], [7.741, 8.972, 9.002], [2.188, 3.798, 9.181], [8.772, 0.005, 9.18], [-4.391, 7.604, 9.167], [-0.159, 10.011, 8.944], [6.439, 6.17, 8.946], [-0.157, 2.398, 8.942], [4.575, 2.455, 8.938], [4.561, 10.044, 8.95], [-2.016, 6.259, 8.93], [-4.427, 10.348, 8.926], [2.164, 6.528, 8.94], [8.716, 2.75, 8.933], [4.083, 9.418, 9.606], [-2.202, 5.648, 9.721], [9.357, 2.855, 9.718], [-0.489, 10.703, 9.622], [2.108, 1.416, 10.458], [2.105, 8.982, 10.429], [6.883, 6.656, 12.288], [7.369, 7.282, 12.929], [4.333, 4.903, 10.443], [10.926, 1.105, 10.449], [-2.225, 8.586, 10.513], [3.798, 4.647, 11.266], [10.448, 0.814, 11.294], [0.159, 5.115, 10.446], [6.727, 1.278, 10.434], [6.858, 9.101, 10.513], [-0.399, 5.929, 10.676], [7.226, 1.044, 11.285], [8.607, 5.203, 10.268], [5.317, 4.984, 10.669], [6.075, 2.038, 10.593], [4.169, 1.819, 9.628], [6.033, 9.695, 10.42], [10.243, 8.941, 11.168], [7.584, 6.007, 11.933], [7.791, 9.663, 11.385], [6.615, 8.225, 10.992], [6.227, 6.117, 12.849], [-0.526, 3.029, 9.654], [1.769, 8.038, 10.579], [2.91, 6.504, 9.638], [11.91, 1.266, 10.621], [2.05, 9.528, 11.282], [-3.771, 10.435, 9.701], [6.012, 6.639, 9.741], [2.241, 2.022, 11.258], [0.628, 4.759, 11.271], [1.838, 0.489, 10.764], [-1.313, 9.005, 10.622], [8.574, 10.057, 11.993]], "held_atoms": [0, 1, 2, 3, 4, 5, 6, 7, 8, 9, 10, 11, 12, 13, 14, 15, 16, 17, 18, 19, 20, 21, 22, 23, 24, 25, 26, 27, 28, 29, 30, 31, 32, 33, 34, 35, 36, 37, 38, 39, 40, 41, 42, 43, 44, 45, 46, 47, 48, 49, 50, 51, 52, 53, 54, 55, 56, 57, 58, 59], "kicked_atoms": [162, 148], "direction_of_the_kick": [0, 0, 1], "moves_of_over_0.2_Å_by_the_end_of_the_trial_at_1.511_eV": {"N 129": [0.1, -0.07, 0.56], "H 130": [-0.27, -1.25, 0.76], "H 134": [0.21, -0.13, 0.04], "N 138": [-0.2, -0.3, -0.14], "H 146": [0.26, -0.61, 0.16], "H 147": [-0.01, 0.15, 0.21], "H 148": [-0.66, -0.8, 3.91], "H 149": [0.53, 0.29, 0.23], "H 150": [-0.2, 0.32, -0.31], "H 157": [0.12, 0.32, -0.15], "F 162": [-1.13, -0.86, 4.04]}}, "run_times": ["r²SCAN relaxation in VASP (163 atoms): 546 s on 32 vCPUs (AMD EPYC).", "single point in VASP (r²SCAN), 10 runs (157 to 163 atoms): 64 to 286 s each on 32 vCPUs (AMD EPYC, Intel Xeon).", "single points of a free atom or molecule in VASP, in several spin states (r²SCAN), 7 runs (2 to 6 atoms): 38 to 68 s each on 16 vCPUs (AMD EPYC, Intel Xeon).", "a leg of a r²SCAN trajectory in VASP, 11 runs (163 atoms): 1,362 to 4,601 s each on 32 vCPUs (AMD EPYC, Intel Xeon).", "single points in VASP (r²SCAN, r²SCAN+rVV10, PBEsol, RPBE), 2 runs (161 to 163 atoms): 172 to 240 s each on 32 vCPUs (AMD EPYC).", "single points of a free atom or molecule in VASP, in several spin states (r²SCAN, r²SCAN+rVV10, PBEsol, RPBE) (2 atoms): 67 s on 16 vCPUs (AMD EPYC).", "r²SCAN single point in VASP, with Bader's charges by critic2 (163 atoms): 175 s on 32 vCPUs (AMD EPYC).", "single points in VASP (r²SCAN, HSE06), 2 runs (161 to 163 atoms): 574 to 667 s each on 32 vCPUs (AMD EPYC, Intel Xeon).", "single points of a free atom or molecule in VASP, in several spin states (r²SCAN, HSE06) (2 atoms): 107 s on 16 vCPUs (AMD EPYC)."]}